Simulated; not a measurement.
{"formula": "BaCo(PO4)2", "space_group": "R-3", "property": "infrared spectrum", "method": {"name": "r²SCAN+U (U = 2.3 eV on Co), from the harmonic vibrations at Γ and the Born charges, with those charges from Berry phases, and with the electronic permittivity in HSE06", "program": "dft", "known_error": "In our tests of r²SCAN on 200 measured infrared and Raman lines of 41 crystals, half of the frequencies were within 1.6% and nine in ten within 7%, soft ones worst, but no intensity was compared with a measurement; none of those tests was on a magnet."}, "notes": ["In our tests HSE06's electronic permittivity was 5% below the measured one in MnO, and 7 to 25% below PBEsol+U's in four oxides.", "By symmetry, the optical modes are 5Ag + 5Eg, seen in Raman spectra alone; and 6Au + 6Eu, seen in infrared spectra alone.", "Only a few kinds of bond are examined in naming a mode's motion, so it may also stretch others.", "The magnetic order has less symmetry than the atoms, and the modes are averaged over its domains, so any splitting that it causes is left out.", "The lines are at their harmonic, transverse frequencies. Stability away from Γ wasn't calculated. Intensities are areas, averaged over directions and for a mole of the formula as it's written. A relative one has the largest as 100, and is null where symmetry forbids the line. Brackets give the direction of the field that is absorbed. Only the main shares of the kinetic energy are given.", "The remaining notes are on the crystal's structure and ground state.", "In our tests on oxides, the gap in r²SCAN with a U missed measured ones by 0.5 eV on average, and was about as often too wide as too narrow.", "r²SCAN+U can choose the wrong magnetic order, or give one to a crystal that really has none."], "values": {"infrared_active_lines": 12, "strongest_line_cm-1": 941, "its_intensity_km_per_mol": 7228, "total_intensity_km_per_mol": 12698, "highest_polar_longitudinal_frequency_cm-1": 1117, "lines": [{"frequency_cm-1": 84, "symmetry": "Au (∥ c)", "relative_intensity": 2, "raman_active": false, "kinetic_energy": "Ba 64%, O 22%"}, {"frequency_cm-1": 97, "symmetry": "Eu (⊥ c)", "relative_intensity": 1, "raman_active": false, "kinetic_energy": "Ba 60%, O 21%"}, {"frequency_cm-1": 175, "symmetry": "Eg", "relative_intensity": null, "raman_active": true, "kinetic_energy": "O 88%", "motion": "turns PO₄ groups"}, {"frequency_cm-1": 196, "symmetry": "Eu (⊥ c)", "relative_intensity": 3, "raman_active": false, "kinetic_energy": "O 94%", "motion": "turns PO₄ groups"}, {"frequency_cm-1": 245, "symmetry": "Eg", "relative_intensity": null, "raman_active": true, "kinetic_energy": "O 82%, P 18%", "motion": "shifts PO₄ groups"}, {"frequency_cm-1": 259, "symmetry": "Ag", "relative_intensity": null, "raman_active": true, "kinetic_energy": "O 61%, P 39%", "motion": "shifts PO₄ groups"}, {"frequency_cm-1": 323, "symmetry": "Au (∥ c)", "relative_intensity": 0, "raman_active": false, "kinetic_energy": "O 71%, Co 28%", "motion": "turns PO₄ groups"}, {"frequency_cm-1": 340, "symmetry": "Eu (⊥ c)", "relative_intensity": 17, "raman_active": false, "kinetic_energy": "O 68%, Co 31%"}, {"frequency_cm-1": 381, "symmetry": "Ag", "relative_intensity": null, "raman_active": true, "kinetic_energy": "O 94%", "motion": "turns PO₄ groups"}, {"frequency_cm-1": 434, "symmetry": "Au (∥ c)", "relative_intensity": 0, "raman_active": false, "kinetic_energy": "O 40%, Co 34%, P 27%"}, {"frequency_cm-1": 442, "symmetry": "Eg", "relative_intensity": null, "raman_active": true, "kinetic_energy": "O 93%", "motion": "bends PO₄ groups"}, {"frequency_cm-1": 461, "symmetry": "Eu (⊥ c)", "relative_intensity": 9, "raman_active": false, "kinetic_energy": "O 54%, Co 31%"}, {"frequency_cm-1": 516, "symmetry": "Ag", "relative_intensity": null, "raman_active": true, "kinetic_energy": "O 86%", "motion": "bends PO₄ groups"}, {"frequency_cm-1": 528, "symmetry": "Au (∥ c)", "relative_intensity": 3, "raman_active": false, "kinetic_energy": "O 77%", "motion": "bends PO₄ groups"}, {"frequency_cm-1": 591, "symmetry": "Eg", "relative_intensity": null, "raman_active": true, "kinetic_energy": "O 70%, P 30%", "motion": "bends PO₄ groups"}, {"frequency_cm-1": 629, "symmetry": "Eu (⊥ c)", "relative_intensity": 13, "raman_active": false, "kinetic_energy": "O 63%, P 27%", "motion": "bends PO₄ groups"}, {"frequency_cm-1": 939, "symmetry": "Eg", "relative_intensity": null, "raman_active": true, "kinetic_energy": "O 66%, P 34%", "motion": "stretches P–O antisymmetrically"}, {"frequency_cm-1": 941, "symmetry": "Eu (⊥ c)", "relative_intensity": 100, "raman_active": false, "kinetic_energy": "O 66%, P 34%", "motion": "stretches P–O antisymmetrically"}, {"frequency_cm-1": 959, "symmetry": "Au (∥ c)", "relative_intensity": 5, "raman_active": false, "kinetic_energy": "O 95%", "motion": "stretches P–O"}, {"frequency_cm-1": 959, "symmetry": "Ag", "relative_intensity": null, "raman_active": true, "kinetic_energy": "O 99%", "motion": "stretches P–O symmetrically"}, {"frequency_cm-1": 1040, "symmetry": "Au (∥ c)", "relative_intensity": 22, "raman_active": false, "kinetic_energy": "O 63%, P 37%", "motion": "stretches P–O antisymmetrically"}, {"frequency_cm-1": 1108, "symmetry": "Ag", "relative_intensity": null, "raman_active": true, "kinetic_energy": "O 59%, P 41%", "motion": "stretches P–O antisymmetrically"}]}, "structure": {"cell": {"a": 4.715, "c": 22.67}, "sites": [["Ba", "3a", 0, 0, 0], ["Co", "3b", 0, 0, 0.5], ["P", "6c", 0, 0, 0.2346], ["O", "6c", 0, 0, 0.3018], ["O", "18f", 0.0042, 0.3696, 0.8817]], "relaxed_in": "r²SCAN+U (U = 2.3 eV on Co)", "starting_structure": "a calculated one from the Alexandria database"}, "ground_state": {"method": "r²SCAN+U", "program": "dft", "energy_above_hull_meV_per_atom": 91, "magnetic_order": "antiferromagnetic"}, "notes_on_the_results": {"notes": ["The Born charges, as means over directions and each element's atoms, are 3.03 for Ba, 3.72 for Co, 4.35 for P and −1.93 for O. A line's dipole needn't follow from the mean Born charges, since their principal values run from 2.21 to 4.47 for Co, from 3.21 to 4.93 for P and from −3.70 to −0.70 for O."]}, "run_times": {"this_property": ["r²SCAN+U finite-difference Γ-point phonons with their ground state (24 atoms, 84 k-points, spin-polarised): 20 min on 16 vCPUs (Intel Xeon).", "r²SCAN+U single point with Berry-phase polarisation, 37 runs (24 atoms, 200 k-points, spin-polarised): 37 s to 2.2 min each on 16 vCPUs, summing to 54 min.", "HSE06 single point (24 atoms, 36 k-points, spin-polarised): 7.4 min on 16 vCPUs (AMD EPYC).", "HSE06 DFPT permittivity and Born charges with their ground state (24 atoms, 36 k-points, further k-points of its own for the field's response, spin-polarised): 9.0 min on 32 vCPUs (Intel Xeon).", "Together these used 26 vCPU-hours."]}}